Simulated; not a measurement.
{"material": "amorphous SiO₂/largely crystalline HfO₂ with an oxide layer of 50% Tb and 50% W", "family": "dipole layers between amorphous silica and largely crystalline hafnia", "design": {"dopant": "W", "codopant": "Tb", "share": 50}, "added_cations_1e14_per_cm2": {"Tb": 3.63, "W": 3.63}, "method": "Learned potentials made this structure. NEP89 quenched the two films, and PET-MAD relaxed them, and then, with every mass set to 25 u, melted the middle of the stack at 5000 K, held it at 3200 K for 4.5 ps, cooled it to 1400 K in 9 ps and then to 100 K, and relaxed it. r²SCAN in our DFT code at 500 eV (PAW, Γ point, dipole correction) then relaxed it for up to 12 steps, towards 0.12 eV/Å. Atoms tagged 0 stayed where the potentials put them, and those tagged 2 moved as one body. The undoped stacks' and crystalline oxides' values were calculated beforehand in our DFT code, with the same PAW files. A threshold shift is the vacuum step of a blank, which is the same stack with a layer of HfO₂, less this stack's. The learned potential is poor for open 4f shells, so it melted Y in place of Tb, and only the DFT relaxation tells the two apart. There Tb is trivalent, with its 4f electrons held in the core, so their levels are left out of the gap.", "check_against_measurements": "This method missed its check: for six elements, differences between mean shifts were 0.32 V off, where 0.25 was allowed and predicting no change gives 0.44. That supports a large change's direction, and not its size. The other quantities are unchecked. No measured shift was compared for Tb. No measured shift was compared for W.", "limits": "There is no silicon channel, gate metal or fixed charge, and the layer was put at the interface by hand. The potentials have no explicit long-range electrostatics. PET-MAD's energies favour large dipoles more than r²SCAN's do, so it probably exaggerates differences between layers. The slab's free faces can set its gap. The melt's height is fixed by an assumed volume for each oxide, which the added thickness mostly repeats.", "note": "This is one small glass. Its step scatters from glass to glass by 0.6 to 1.2 V, depending on the layer, so only the mean of many is a prediction. A state's shares are as our DFT code divides it among the atoms, and another division would give other shares.", "caution": "Some of these results are doubtful; see the notes after them.", "zero_of_the_shifts": "The blank only adds HfO₂ to HfO₂, which should shift nothing, yet its vacuum step lies 0.26 ± 0.05 V from that of the stack with no layer, for an unknown cause. So the zero of these shifts is unsure by about that much, and those from the blank were mostly more negative than the measured ones. This layer's mean shift is negative from the blank and positive from the stack with no layer, so the calculation doesn't show which way it moves a threshold.", "threshold_shift_of_all_cells_V": {"mean": -0.208, "standard_error": 0.063, "cells": 125, "mean_from_the_stack_with_no_layer": 0.048}, "r2SCAN": {"vacuum_step_hafnia_less_silica_eV": -2.481, "slab_gap_eV": 2.826, "highest_filled_state_shares": {"Si": 0.03, "O": 0.95, "Hf": 0.0, "W": 0.0, "Tb": 0.02}, "lowest_empty_state_shares": {"Si": 0.0, "O": 0.4, "Hf": 0.04, "W": 0.55, "Tb": 0.01}, "threshold_shift_V": 0.08, "largest_force_left_eV_per_angstrom": 0.086, "dopants": {"Tb": {"effective_coordination_number": 5.42, "oxygen_bond_angstrom": 2.26, "share_of_its_oxygens_on_Si": 0.25, "share_of_its_oxygens_on_Hf": 0.5}, "W": {"effective_coordination_number": 4.71, "oxygen_bond_angstrom": 1.846, "share_of_its_oxygens_on_Si": 0.15, "share_of_its_oxygens_on_Hf": 0.5}}, "Si_O_Si_bridges": 44, "oxygens_on_one_Si": 8, "O_O_bonds": 0}, "structure_from_the_learned_potentials": {"cell_angstrom": [10.5, 10.5, 30.0], "elements": "Si O O O O O Si Si Si O O Si O O O O Si O Si O O Si Si O O O Si O O Si O O Si Si O Si O Si O O Si Si Si O O O O O Si O O O O O O O O O Si O O O Si O Si O Si O O O Si O Hf Hf Hf O O O O O O O O O O O O Hf Hf Hf O O Hf Hf Hf O Hf Hf O Hf Hf O O O O O Hf O O O Hf Hf O Hf O O O Hf O Hf O O O O O O O O Hf O O O O O O Hf Hf Hf O Hf O O O O O O O W O O O W Tb O O W Tb O Tb O Tb O O O O O O O W O", "tags": "11100010111010010101100000010100011110001100100101010010101101101001010122221122211221111112112221212121112211112111221221111222221221212221112211111111111111111111111111", "positions_angstrom": [[9.669, 5.998, 11.099], [9.113, 5.076, 9.853], [4.31, 10.128, 9.864], [1.648, 9.165, 5.639], [3.771, 7.743, 5.261], [7.476, 1.032, 5.902], [2.494, 2.368, 12.051], [8.667, 5.42, 8.315], [5.163, 5.489, 11.537], [1.406, 1.176, 12.028], [5.719, 4.003, 11.024], [5.131, 8.196, 6.048], [10.185, 9.603, 12.439], [7.151, 5.95, 8.195], [3.136, 3.356, 7.205], [6.187, 6.702, 10.966], [9.757, 3.975, 6.293], [5.089, 5.8, 13.1], [4.71, 3.02, 7.177], [3.747, 2.253, 11.034], [1.942, 4.378, 9.31], [0.182, 9.459, 6.255], [2.316, 7.725, 5.958], [6.136, 0.165, 7.924], [9.752, 8.157, 5.918], [8.655, 4.036, 7.482], [6.038, 0.501, 6.365], [1.894, 9.414, 10.877], [9.465, 2.635, 5.488], [2.034, 5.011, 10.795], [4.958, 1.707, 6.239], [1.26, 6.576, 5.538], [10.224, 6.617, 6.103], [3.484, 9.056, 10.774], [2.994, 2.32, 13.6], [5.201, 2.605, 10.331], [7.48, 8.813, 12.37], [5.891, 5.716, 7.207], [1.317, 1.88, 8.506], [0.708, 3.971, 7.01], [5.881, 10.403, 9.514], [2.433, 3.031, 14.922], [0.189, 0.71, 8.665], [9.818, 6.382, 7.674], [8.801, 7.381, 10.766], [0.458, 9.828, 7.831], [9.933, 0.17, 5.539], [6.172, 1.277, 10.413], [9.016, 1.282, 6.256], [1.728, 3.786, 11.845], [6.062, 6.858, 6.032], [10.312, 0.36, 10.175], [9.345, 1.273, 7.876], [4.539, 5.926, 8.098], [3.534, 7.696, 9.889], [2.402, 7.455, 7.568], [8.891, 8.33, 14.44], [9.585, 5.311, 5.365], [0.715, 10.351, 11.416], [3.572, 5.47, 11.043], [4.741, 8.423, 7.619], [4.11, 8.84, 12.218], [8.765, 9.363, 13.182], [5.104, 2.772, 8.721], [7.271, 7.94, 10.976], [5.697, 9.625, 5.542], [1.774, 3.389, 8.075], [9.441, 5.526, 12.632], [5.662, 4.224, 6.607], [9.204, 8.258, 17.737], [3.788, 7.325, 8.375], [6.794, 9.106, 9.935], [4.436, 4.456, 24.299], [7.936, 9.708, 24.317], [6.185, 1.791, 23.202], [7.936, 0.676, 22.925], [5.65, 4.562, 20.506], [4.023, 6.535, 15.987], [6.187, 8.414, 24.686], [4.436, 3.203, 22.714], [7.939, 8.458, 22.732], [8.486, 0.716, 18.618], [6.216, 8.216, 15.242], [6.183, 5.603, 24.732], [6.182, 0.357, 24.738], [2.265, 4.364, 17.582], [4.228, 6.053, 18.472], [1.653, 8.281, 19.728], [4.328, 3.067, 20.614], [4.771, 10.447, 19.926], [2.739, 9.989, 20.13], [4.436, 0.675, 22.917], [9.77, 6.231, 17.892], [7.052, 8.074, 19.638], [4.435, 9.71, 24.314], [0.935, 0.677, 22.918], [0.935, 4.457, 24.304], [7.768, 4.898, 20.764], [4.438, 8.455, 22.73], [0.757, 2.906, 17.303], [7.934, 4.456, 24.302], [8.442, 6.406, 16.086], [2.685, 0.36, 24.735], [9.798, 1.417, 21.1], [5.899, 1.646, 21.037], [9.663, 5.069, 21.336], [2.687, 7.046, 23.211], [9.682, 3.164, 24.677], [9.872, 4.358, 17.216], [8.194, 9.993, 16.249], [4.432, 6.268, 20.469], [1.092, 1.022, 20.172], [9.688, 8.416, 24.688], [7.935, 1.352, 20.338], [0.667, 6.313, 19.417], [8.224, 6.279, 19.325], [7.936, 5.931, 22.919], [9.685, 1.794, 23.206], [2.653, 1.917, 21.14], [9.687, 7.047, 23.212], [2.687, 5.604, 24.732], [6.39, 6.812, 21.095], [1.911, 7.572, 14.194], [3.042, 4.664, 20.646], [6.852, 9.943, 20.248], [2.687, 3.164, 24.67], [0.931, 3.204, 22.72], [9.686, 0.359, 24.739], [2.686, 1.793, 23.2], [7.935, 3.204, 22.717], [2.563, 2.034, 16.222], [9.685, 5.604, 24.732], [0.937, 5.929, 22.918], [0.161, 9.603, 19.628], [0.936, 8.454, 22.73], [0.964, 4.664, 20.7], [0.935, 9.711, 24.313], [6.186, 7.046, 23.21], [6.184, 3.162, 24.671], [9.849, 10.226, 17.663], [4.949, 8.25, 19.671], [0.927, 1.021, 18.162], [4.437, 5.929, 22.913], [2.686, 8.416, 24.684], [2.237, 8.168, 17.843], [3.439, 4.27, 15.196], [0.781, 3.128, 19.469], [1.69, 8.207, 15.837], [5.01, 10.243, 17.976], [8.518, 3.124, 14.551], [0.638, 6.691, 16.327], [8.263, 1.518, 15.214], [9.801, 5.09, 14.681], [9.704, 1.575, 16.364], [5.114, 3.79, 17.223], [7.808, 8.172, 16.047], [4.544, 8.184, 17.394], [4.238, 1.827, 19.057], [4.626, 1.582, 16.943], [0.533, 9.545, 15.923], [4.287, 7.597, 13.896], [0.827, 6.1, 10.931], [0.903, 3.548, 15.106], [6.717, 7.91, 17.683], [8.386, 0.391, 13.766], [2.703, 7.169, 21.072], [3.362, 9.052, 15.706], [6.611, 1.634, 15.837], [3.823, 4.966, 16.93], [7.92, 3.234, 19.804]]}, "structure_after_r2SCAN": {"cell_angstrom": [10.5, 10.5, 30.0], "elements": "Si O O O O O Si Si Si O O Si O O O O Si O Si O O Si Si O O O Si O O Si O O Si Si O Si O Si O O Si Si Si O O O O O Si O O O O O O O O O Si O O O Si O Si O Si O O O Si O Hf Hf Hf O O O O O O O O O O O O Hf Hf Hf O O Hf Hf Hf O Hf Hf O Hf Hf O O O O O Hf O O O Hf Hf O Hf O O O Hf O Hf O O O O O O O O Hf O O O O O O Hf Hf Hf O Hf O O O O O O O W O O O W Tb O O W Tb O Tb O Tb O O O O O O O W O", "tags": "11100010111010010101100000010100011110001100100101010010101101101001010122221122211221111112112221212121112211112111221221111222221221212221112211111111111111111111111111", "positions_angstrom": [[9.712, 6.001, 11.065], [9.13, 5.071, 9.847], [4.339, 10.13, 9.825], [1.648, 9.165, 5.639], [3.771, 7.743, 5.261], [7.476, 1.032, 5.902], [2.54, 2.364, 12.038], [8.667, 5.42, 8.315], [5.214, 5.475, 11.527], [1.427, 1.194, 12.034], [5.754, 3.99, 11.014], [5.131, 8.196, 6.048], [10.262, 9.559, 12.4], [7.151, 5.95, 8.195], [3.136, 3.356, 7.205], [6.227, 6.702, 10.952], [9.757, 3.975, 6.293], [5.196, 5.786, 13.092], [4.71, 3.02, 7.177], [3.768, 2.245, 11.001], [1.969, 4.351, 9.332], [0.182, 9.459, 6.255], [2.316, 7.725, 5.958], [6.136, 0.165, 7.924], [9.752, 8.157, 5.918], [8.655, 4.036, 7.482], [6.038, 0.501, 6.365], [1.968, 9.44, 10.892], [9.465, 2.635, 5.488], [2.079, 5.005, 10.802], [4.958, 1.707, 6.239], [1.26, 6.576, 5.538], [10.224, 6.617, 6.103], [3.544, 9.062, 10.754], [3.106, 2.28, 13.562], [5.23, 2.599, 10.317], [7.534, 8.766, 12.386], [5.891, 5.716, 7.207], [1.317, 1.88, 8.506], [0.708, 3.971, 7.01], [5.911, 10.409, 9.508], [2.607, 3.016, 14.888], [0.189, 0.71, 8.665], [9.818, 6.382, 7.674], [8.846, 7.387, 10.74], [0.458, 9.828, 7.831], [9.933, 0.17, 5.539], [6.201, 1.275, 10.414], [9.016, 1.282, 6.256], [1.783, 3.795, 11.879], [6.062, 6.858, 6.032], [10.344, 0.358, 10.179], [9.345, 1.273, 7.876], [4.539, 5.926, 8.098], [3.554, 7.685, 9.897], [2.402, 7.455, 7.568], [9.061, 8.286, 14.389], [9.585, 5.311, 5.365], [0.77, 10.36, 11.401], [3.616, 5.465, 11.058], [4.741, 8.423, 7.619], [4.241, 8.877, 12.169], [8.855, 9.322, 13.144], [5.104, 2.772, 8.721], [7.313, 7.934, 10.955], [5.697, 9.625, 5.542], [1.774, 3.389, 8.075], [9.484, 5.52, 12.593], [5.662, 4.224, 6.607], [9.546, 8.225, 17.628], [3.788, 7.325, 8.375], [6.834, 9.121, 9.946], [4.753, 4.38, 24.258], [8.253, 9.632, 24.276], [6.502, 1.715, 23.162], [8.253, 0.6, 22.884], [5.968, 4.513, 20.436], [4.129, 6.552, 15.938], [6.504, 8.338, 24.646], [4.754, 3.127, 22.673], [8.256, 8.381, 22.691], [8.793, 0.64, 18.606], [6.47, 8.175, 15.321], [6.5, 5.527, 24.691], [6.499, 0.281, 24.698], [2.497, 4.361, 17.574], [4.548, 6.02, 18.406], [1.984, 8.248, 19.698], [4.642, 3.027, 20.568], [5.073, 10.418, 19.902], [3.048, 9.954, 20.118], [4.753, 0.599, 22.876], [10.107, 6.211, 17.839], [7.358, 8.058, 19.673], [4.752, 9.634, 24.273], [1.252, 0.601, 22.877], [1.252, 4.381, 24.264], [8.088, 4.879, 20.704], [4.755, 8.379, 22.69], [0.996, 2.879, 17.29], [8.251, 4.379, 24.262], [8.713, 6.368, 16.074], [3.003, 0.284, 24.694], [10.104, 1.351, 21.067], [6.208, 1.622, 20.996], [9.982, 5.07, 21.306], [3.004, 6.97, 23.171], [9.999, 3.088, 24.637], [10.12, 4.336, 17.218], [8.496, 9.978, 16.223], [4.747, 6.213, 20.396], [1.403, 0.98, 20.147], [10.006, 8.34, 24.647], [8.247, 1.322, 20.298], [0.982, 6.288, 19.376], [8.57, 6.292, 19.317], [8.253, 5.855, 22.878], [10.002, 1.718, 23.166], [2.978, 1.859, 21.109], [10.004, 6.971, 23.172], [3.004, 5.528, 24.691], [6.698, 6.743, 21.072], [2.236, 7.634, 14.156], [3.356, 4.617, 20.617], [7.144, 9.921, 20.266], [3.004, 3.088, 24.629], [1.248, 3.128, 22.68], [10.004, 0.283, 24.698], [3.003, 1.717, 23.16], [8.252, 3.128, 22.676], [2.736, 2.023, 16.189], [10.002, 5.528, 24.692], [1.254, 5.852, 22.877], [0.472, 9.545, 19.586], [1.253, 8.378, 22.69], [1.284, 4.659, 20.65], [1.253, 9.634, 24.272], [6.503, 6.97, 23.17], [6.502, 3.086, 24.631], [10.18, 10.194, 17.627], [5.269, 8.215, 19.664], [1.227, 0.993, 18.149], [4.754, 5.853, 22.873], [3.003, 8.34, 24.644], [2.584, 8.165, 17.844], [3.636, 4.237, 15.147], [1.075, 3.096, 19.467], [2.036, 8.195, 15.818], [5.328, 10.216, 17.972], [8.748, 3.042, 14.534], [0.98, 6.697, 16.335], [8.496, 1.442, 15.227], [9.92, 5.004, 14.608], [9.968, 1.539, 16.351], [5.304, 3.758, 17.145], [8.116, 8.145, 16.058], [4.894, 8.146, 17.346], [4.514, 1.789, 19.017], [4.83, 1.52, 16.884], [0.857, 9.516, 15.906], [4.599, 7.687, 13.866], [0.87, 6.095, 10.92], [1.097, 3.563, 15.098], [7.076, 7.919, 17.719], [8.489, 0.336, 13.752], [3.018, 7.107, 21.033], [3.684, 9.116, 15.711], [6.878, 1.598, 15.902], [4.024, 4.952, 16.861], [8.257, 3.208, 19.764]]}, "notes_on_the_results": {"known_limit": "Where our DFT code holds a lanthanide's 4f shell in the core, it uses pslibrary's PAW files with an added f projector. That projector was set by agreement with VASP, so a repeat in VASP isn't wholly independent. "}, "run_times": ["melt and quench of 2 cells with the learned potential PET-MAD, 64 runs (170 atoms): 2,822 to 5,839 s each on 4 vCPUs (AMD EPYC, Intel Xeon).", "r²SCAN relaxation in our DFT code, 128 runs (170 atoms): 163 to 1,241 s each on 16 vCPUs (AMD EPYC, Intel Xeon).", "HSE06 single point in our DFT code, 3 runs (170 atoms): 606 to 1,069 s each on 16 vCPUs (AMD EPYC, Intel Xeon)."]}